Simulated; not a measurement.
{"formula": "La3Ir4P4", "space_group": "Immm", "property": "Mössbauer parameters", "of": {"nucleus": "193Ir"}, "method": {"name": "r²SCAN", "program": "dft", "known_error": "These runs use's own PAW data, which differ from the ground state's."}, "notes": ["Spin–orbit coupling is left out, which can move the gradients at and beside Ir. In our tests it moved some heavy elements' by next to nothing, and Bi's in Bi₂Se₃ by over half."], "values": {"sites": {"Ir1": {"isomer_shift_mm_per_s": -0.84, "quadrupole_splitting_mm_per_s": -2.11, "Vzz_1e21_V_per_m2": -13.7, "asymmetry": 0.07, "Vzz_axis": "along c"}, "Ir2": {"isomer_shift_mm_per_s": 0.48, "quadrupole_splitting_mm_per_s": 7.07, "Vzz_1e21_V_per_m2": 45.4, "asymmetry": 0.23, "Vzz_axis": "along a"}}, "mean_isomer_shift_mm_per_s": -0.18}, "structure": {"cell": {"a": 4.104, "b": 4.115, "c": 24.385}, "sites": [["La", "2a", 0, 0, 0], ["La", "4j", 0.5, 0, 0.3549], ["Ir", "4i", 0, 0, 0.247], ["Ir", "4j", 0.5, 0, 0.0975], ["P", "4i", 0, 0, 0.4498], ["P", "4j", 0.5, 0, 0.1942]], "relaxed_in": "r²SCAN", "starting_structure": "a calculated one from the Open Quantum Materials Database"}, "ground_state": {"method": "r²SCAN", "program": "dft", "energy_above_hull_meV_per_atom": 31, "magnetic_order": "none"}, "notes_on_the_results": {"notes": ["The parameters are for atoms at rest. Velocities are for the γ ray of 73 keV. The splitting has the sign of eQVzz, for the ground level's tabulated quadrupole moment Q of +751 mb (Stone, IAEA, INDC(NDS)-0833, 2021). A site's number counts its element's sites in the structure's order.", "By Löwdin's projections in the DFT code, Ir1's d orbitals hold 8.03 electrons, and dxy + dx²−y² − (dxz + dyz)/2 − dz² is −0.17, with z along the axis of Vzz; Ir2's d orbitals hold 8.13 electrons, and dxy + dx²−y² − (dxz + dyz)/2 − dz² is −0.21, with z along the axis of Vzz. These counts move charge from anions to cations, so they compare only between sites with like neighbours, and to about 0.03 electron. A positive imbalance makes Vzz more positive, but uneven p orbitals, which aren't counted, often outweigh it.", "The isomer shift is against Ir metal, from the density at the nucleus by a straight line that is fitted to the measured shifts of 7 sites. So few sites make the known error itself unsure, and five of them are complex ions, which we calculated in salts of our own choice."]}, "run_times": {"this_property": ["r²SCAN single point with electric field gradients (11 atoms, 960 k-points): 42 s on 4 vCPUs (Intel Xeon).", "r²SCAN single point with electric field gradients on a coarser k-mesh as a check (11 atoms, 560 k-points): 54 s on 4 vCPUs (Intel Xeon).", "r²SCAN single point (11 atoms, 560 k-points): 15 s on 16 vCPUs (AMD EPYC).", "Together these used 10 vCPU-minutes."]}}